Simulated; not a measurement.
{"formula": "Sr2Pt3In4", "space_group": "P-62m", "property": "surface energy and work function", "of": {"face": "(2 1 -3 0)", "terminations": ["Sr, with SrIn at 0.33 Å beneath it as cut", "Sr2Pt, with Pt at 0.32 Å beneath it as cut"]}, "method": {"name": "r²SCAN on a slab", "program": "dft", "known_error": "In our r²SCAN tests, work functions were 0.2 eV too low on average and up to 0.7 (37 faces of 16 crystals), and five elements' mean surface energies within 21% of measurement; compounds' are untested."}, "notes": ["The surface stress is rough: in our test on one face of a metal, it went from 0.8 to 1.9 N/m with the mesh and the thickness.", "The cut breaks 18.6 Sr–In (3.33 to 3.74 Å), 9.0 Sr–Pt (2.94 to 3.54 Å), 7.3 Pt–In (2.67 to 2.93 Å) and 4.0 In–In (3.16 to 3.27 Å) bonds per nm², for the two new faces together.", "The slab's two sides differ, so its energy and stress are their means, and any pair of numbers is in the order of the terminations.", "The slab is bare and stoichiometric. A learned potential (PET-OMat) chose its cut and starting positions, from which r²SCAN relaxed it, with its middle held. A reconstruction may have been missed, and no other thickness was tried.", "The values leave out spin–orbit coupling."], "structure": {"cell": {"a": 14.725, "c": 4.544}, "sites": [["Sr", "2c", "1/3", "2/3", 0], ["Sr", "3f", 0.4482, 0, 0], ["Sr", "3g", 0.8131, 0, 0.5], ["Pt", "3f", 0.1815, 0, 0], ["Pt", "3f", 0.6476, 0, 0], ["Pt", "6k", 0.1698, 0.4823, 0.5], ["In", "1a", 0, 0, 0], ["In", "3g", 0.2772, 0, 0.5], ["In", "6j", 0.1839, 0.3793, 0], ["In", "6k", 0.1245, 0.645, 0.5]], "relaxed_in": "r²SCAN", "starting_structure": "a calculated one from the Materials Project", "slab": {"atoms": 108, "thickness_A": 14.5, "surface_cell": {"a": 4.54, "b": 38.96, "gamma": 90.0}}}, "values": {"mean_surface_energy_J_per_m2": 0.92, "work_function_eV": [3.12, 3.24], "mean_tensile_surface_stress_averaged_over_directions_N_per_m": 0.8, "outer_atoms_move_out_from_slab_middle_A": [{"Sr": -0.33}, {"Sr": {"least": -0.35, "greatest": 0.16}, "Pt": -0.25}]}, "ground_state": {"method": "r²SCAN", "program": "dft", "energy_above_hull_meV_per_atom": 0, "magnetic_order": "none"}, "notes_on_the_results": {"notes": ["Another cut of this face gives 0.94 J/m², as the mean of its two sides."]}, "run_times": {"this_property": ["The learned potential PET-OMat, first guess at the structure, which DFT may not use (36 atoms): 9 s on 4 vCPUs (Intel Xeon).", "The learned potential PET-OMat, screening and relaxations of candidate slabs, 4 runs (at most 112 atoms): from 58 s (1 face) to 3.9 min (7 faces) on 16 vCPUs, summing to 7.3 min.", "r²SCAN relaxation in a fixed cell (36 atoms, 24 k-points, cell with vacuum, 5 steps): 3.2 min on 4 vCPUs (Intel Xeon 6975P-C).", "r²SCAN relaxation in a fixed cell, 4 runs (cell with vacuum): from 4.6 min (72 atoms, 16 k-points, 5 steps) to 11 min (108 atoms, 8 k-points, 5 steps) on 16 vCPUs (Intel Xeon), summing to 31 min.", "r²SCAN single point, 3 runs (36 atoms): from 2.5 min (48 k-points, cell with vacuum) to 6.7 min (336 k-points) on 4 vCPUs, summing to 12 min.", "r²SCAN single point (36 atoms, 288 k-points): 9 s on one H100 GPU.", "r²SCAN single point, 4 runs (cell with vacuum): from 5.0 min (72 atoms, 36 k-points) to 17 min (108 atoms, 24 k-points) on 16 vCPUs (Intel Xeon), summing to 41 min.", "Together these used 22 vCPU-hours and 9 s of an H100.", "These runs were for 5 cuts of its faces together."]}}